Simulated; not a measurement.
{"formula": "ScWN3", "space_group": "P2_1/m", "property": "lattice thermal conductivity", "of": {"temperature_K": 600}, "method": {"name": "the phonons' Boltzmann equation with three-phonon, four-phonon and isotope scattering, and wave-like tunnelling between branches, on forces from r²SCAN", "program": "The DFT code, phono3py 4.13 and FourPhonon 1.3, with our own scripts for the force constants", "known_error": "In our test of r²SCAN near 300 K on 44 crystals that are bonded in three dimensions, it lay typically 13% above single crystals' measured values and 50% above polycrystals', and one in ten was off by a factor of 2."}, "notes": ["The crystal is taken as perfectly ordered, and any mixing of its elements on one kind of site, as in a solid solution, would usually lower the conductivity, and greatly if their masses differ widely.", "The conductivity is a mean over directions, for the perfect lattice as it is at 0 K, whether or not that survives to this temperature.", "The force constants were fitted to the forces in 142 randomly displaced supercells, with Born charges found by perturbation theory with r²SCAN.", "The strongest bonds set the cubic forces' share, which says little of a loosely held atom.", "The carriers' medians are weighted by the heat that each mode carries, and that of the free path needn't be the product of the other two. These medians follow whichever modes still carry the heat, so more scattering can raise them.", "The carriers' speed along a direction is only its part that way, and the figures that name no direction are of the mean.", "Branches are counted from the lowest at each wavevector.", "The phonons' mesh has 945 wavevectors, and a listed mode's share of the heat is that of all its equivalent wavevectors together. The modes nearest Γ also stand for the longer waves that the mesh misses, so their shares, and those of the lowest frequencies, depend on the mesh.", "Tunnelling between branches is in the conductivity, and is left out of the shares of the heat and of the medians.", "Wavevectors q are in the reciprocal axes of the conventional cell.", "The values leave out spin–orbit coupling.", "The remaining notes are on the crystal's structure and ground state.", "The gap in r²SCAN is typically 20 to 30% too narrow, by our tests."], "values": {"conductivity_W_per_m_K": 5.8, "conductivity_by_axis_W_per_m_K": {"a": 4.8, "b": 9.0, "c": 3.5}, "principal_conductivities_W_per_m_K": [3.4, 5.0, 9.0], "isotopically_pure_conductivity_W_per_m_K": 5.8, "conductivity_in_100_nm_grains_W_per_m_K": 4.4, "conductivity_by_axis_within_one_100_nm_grain_W_per_m_K": {"a": 3.6, "b": 7.2, "c": 2.3}, "frequency_below_which_heat_is_carried_in_100_nm_grains_cm-1": {"50%": 97, "90%": 374}, "percent_of_heat_by_the_lowest_three_branches_in_100_nm_grains": 54, "lattice_thermal_diffusivity_mm2_per_s": 2.1, "isochoric_heat_capacity_MJ_per_m3_K": 2.76, "heat_carriers": {"median_free_path_nm": 16, "median_speed_km_per_s": 3.0, "median_lifetime_ps": 5.5, "percent_of_heat_capacity_that_carries_half_the_heat": 1.5}, "heat_carriers_along_the_best_direction": {"median_speed_km_per_s": 2.6, "median_lifetime_ps": 3.8, "percent_of_heat_capacity_that_carries_half_the_heat": 2.1}, "heat_carriers_along_the_worst_direction": {"median_speed_km_per_s": 2.0, "median_lifetime_ps": 10, "percent_of_heat_capacity_that_carries_half_the_heat": 0.35}, "frequency_below_which_heat_is_carried_cm-1": {"50%": 72, "90%": 307}, "percent_of_heat_by_frequency_cm-1": {"0 to 100": 63, "100 to 200": 22, "200 to 300": 5, "300 to 400": 4, "400 to 500": 1, "500 to 600": 2, "over 600": 4}, "percent_of_heat_by_branch": {"1": 21, "2": 27, "3": 17, "4": 5, "5": 7, "6": 3, "7 to 30": 19}, "modes_that_carry_the_most_heat": [{"branch": 2, "at": "q = (0, 0, 1/7)", "equivalent_wavevectors": 2, "frequency_cm-1": 18, "speed_km_per_s": 3.2, "lifetime_ps": 120, "percent_of_heat": 2.7}, {"branch": 2, "at": "q = (1/9, 0, −1/7)", "equivalent_wavevectors": 2, "frequency_cm-1": 24, "speed_km_per_s": 3.7, "lifetime_ps": 67, "percent_of_heat": 2.0}, {"branch": 3, "at": "q = (0, 1/15, 1/7)", "equivalent_wavevectors": 4, "frequency_cm-1": 52, "speed_km_per_s": 5.8, "lifetime_ps": 14, "percent_of_heat": 1.9}, {"branch": 3, "at": "q = (0, 1/15, 0)", "equivalent_wavevectors": 2, "frequency_cm-1": 41, "speed_km_per_s": 5.8, "lifetime_ps": 23, "percent_of_heat": 1.8}, {"branch": 2, "at": "q = (1/9, 1/15, −1/7)", "equivalent_wavevectors": 4, "frequency_cm-1": 40, "speed_km_per_s": 3.8, "lifetime_ps": 32, "percent_of_heat": 1.7}, {"branch": 1, "at": "q = (0, 1/15, 0)", "equivalent_wavevectors": 2, "frequency_cm-1": 16, "speed_km_per_s": 2.6, "lifetime_ps": 97, "percent_of_heat": 1.6}, {"branch": 3, "at": "q = (1/9, 0, 0)", "equivalent_wavevectors": 2, "frequency_cm-1": 42, "speed_km_per_s": 5.5, "lifetime_ps": 22, "percent_of_heat": 1.6}, {"branch": 3, "at": "q = (1/9, 0, −1/7)", "equivalent_wavevectors": 2, "frequency_cm-1": 42, "speed_km_per_s": 5.3, "lifetime_ps": 25, "percent_of_heat": 1.6}], "heat_capacity_weighted_anharmonic_linewidth_percent_of_frequency": 3.6, "cubic_forces_at_classical_thermal_displacements_percent_of_harmonic": 18, "four_phonon_percent_of_heat_carrying_phonons_scattering": 9, "tunnelling_percent_of_conductivity": 7}, "structure": {"cell": {"a": 5.458, "b": 3.319, "c": 7.559, "beta": 99.1}, "sites": [["Sc", "2e", 0.2328, 0.25, 0.4198], ["W", "2e", 0.3237, 0.25, 0.8229], ["N", "2e", 0.0397, 0.25, 0.6559], ["N", "2e", 0.5338, 0.25, 0.654], ["N", "2e", 0.6948, 0.25, 0.0559]], "relaxed_in": "r²SCAN", "starting_structure": "a calculated one from the Alexandria database"}, "ground_state": {"method": "r²SCAN", "program": "dft", "energy_above_hull_meV_per_atom": 28, "magnetic_order": "none"}, "notes_on_the_results": {"notes": ["The direction of the lowest principal value lies 9° from c.", "The conductivity would be 10% higher without four-phonon scattering, and 3% lower in the relaxation-time approximation.", "Our own correction for the longest sound waves, which phono3py's mesh samples poorly, gives 10% of the conductivity.", "The grains' walls are taken to scatter every phonon. The conductivity in grains includes 0.43 W/(m K) of tunnelling, which was calculated again with the walls' scattering added to the modes' widths. The values by axis within one grain include tunnelling.", "Tunnelling isn't calculated again for the mean values without four-phonon scattering and with one isotope of each element, but is held at 0.43 W/(m K).", "By the fitted force constants, the lowest optical mode at Γ is 80 cm⁻¹, moving the atoms mostly along a, with 88% of its kinetic energy on W; and the lowest mode of the waves that double the cell, at q = (0, 0, 1/2), is 23 cm⁻¹, moving the atoms mostly along a, with 62% of its kinetic energy on W, 23% on Sc and 15% on N. Under 40 cm⁻¹ the fit can be off by tens of cm⁻¹, and can hide a weak instability. A mode can be low because its atoms are heavy, so these shares needn't show which atom is held most loosely.", "A separate calculation of its harmonic spectrum, by frozen waves, found no imaginary mode at its own wavevectors."]}, "run_times": {"this_property": ["Drawing of randomly displaced supercells: 2 s on 4 vCPUs (AMD EPYC).", "r²SCAN single point, 94 runs: from 11 s (30 atoms, 12 k-points) to 28 s (40 atoms, 12 k-points) on 4 vCPUs (AMD EPYC), summing to 33 min.", "r²SCAN single point, 52 runs: from 8 s (50 atoms, 9 k-points) to 22 s (50 atoms, 3×3×3 k-mesh) on 16 vCPUs, summing to 10 min.", "r²SCAN DFPT permittivity and Born charges with their ground state (10 atoms, 168 k-points, further k-points of its own for the field's response): 38 s on 16 vCPUs (AMD EPYC).", "phono3py and FourPhonon, phonon Boltzmann transport with three-phonon scattering and randomly sampled four-phonon processes, after a fit of force constants to given forces (10 atoms, 945 three-phonon q-points): 6.1 min on 16 vCPUs (AMD EPYC).", "Together these used 6.7 vCPU-hours."]}}